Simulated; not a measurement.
{"formula": "InAlP2", "space_group": "P-4m2", "property": "relaxed structure and formation energy", "method": {"name": "r²SCAN", "program": "dft", "known_error": "On compounds other than oxides and halides in our tests, it missed measured formation enthalpies by 0.06 eV per atom and volumes by 1.6% on average. Its competing phases and elements may have used one too. Put on one zero, their energies agreed within 0.13 meV per atom in nine of ten, but about one magnetic run in fifty ended in another state."}, "notes": ["A learned potential took the relaxation's first steps, and DFT finished it. No distortion of lower symmetry was looked for, except any that an order of spins or orbitals brings, so the crystal may be unstable against one.", "The hull is built from a list of measured and predicted phases of these elements, in the same method. Most of those were relaxed by a learned potential and then loosely by DFT, which in a few left the potential's cell as it was.", "The gap in r²SCAN is typically 20 to 30% too narrow, by our tests."], "structure": {"cell": {"a": 4.017, "c": 5.693}, "sites": [["In", "1a", 0, 0, 0], ["Al", "1c", 0.5, 0.5, 0.5], ["P", "2g", 0, 0.5, 0.2725]], "relaxed_in": "r²SCAN", "before_relaxation": {"source": "a calculated one, made by putting other elements into a structure from the Materials Project or the Crystallography Open Database and relaxing it with the learned potential PET-OMat", "space_group": "P-4m2", "cell": {"a": 4.052, "c": 5.719}, "sites": [["In", "1a", 0, 0, 0], ["Al", "1c", 0.5, 0.5, 0.5], ["P", "2g", 0, 0.5, 0.2733]]}}, "values": {"formation_energy_eV_per_atom": -0.548, "energy_above_hull_meV_per_atom": 14, "cohesive_energy_eV_per_atom": 3.74, "band_gap_eV": 1.91, "gap_is_direct": false, "least_direct_gap_eV": 2.12, "density_g_per_cm3": 3.68, "volume_Å3_per_atom": 22.96, "magnetic_order": "none", "dimensions_of_bonding": 3, "is_polar": false, "nearest_neighbours_Å": {"Al–P": 2.39, "In–P": 2.54}, "neighbours": {"In": "4 P at 2.54 Å [InP₄ tetrahedron, angles 105 to 112°]", "Al": "4 P at 2.39 Å [AlP₄ tetrahedron, angles 107 to 114°]", "P": "2 Al at 2.39 Å and 2 In at 2.54 Å"}, "lowest_mixture_of_other_formulas": [{"formula": "AlP", "space_group": "F-43m", "share_of_atoms": 0.5, "formation_energy_eV_per_atom": -0.746, "structure_is_from": "the Materials Project"}, {"formula": "InP", "space_group": "F-43m", "share_of_atoms": 0.5, "formation_energy_eV_per_atom": -0.378, "structure_is_from": "the Materials Project"}], "energy_above_that_mixture_meV_per_atom": 14}, "measured": ["Measured on Al0.5In0.5P (alloy, F-43m): smallest direct gap 2.69 eV (film, 5 K).", "Measured on Al0.5In0.5P (alloy, F-43m): smallest direct gap 2.61 eV (film, 6e+17 carriers per cm³, p-type cladding layer in laser structure, photoreflectance).", "Measured on In0.5Al0.5P (zincblende random alloy, F-43m): smallest direct gap 2.6 eV (film, low-temperature optical absorption)."], "notes_on_the_results": {"notes": ["Through its 4 P, In shares corners with 4 In (In–P–In 105°) and 8 Al. Through its 4 P, Al shares corners with 8 In and 4 Al (Al–P–Al 114°).", "The formation energy is relative to tetragonal In, fcc Al and black P (measured enthalpies usually start from red P or else from white P, which lies higher).", "Another structure of this formula, one from Alexandria in space group I-42d, lies 14 meV per atom below the crystal. That structure has a formation energy of −0.562 eV per atom and 22.9 Å³ per atom, and is listed with 8 atoms in its primitive cell. On its own mesh of k-points, that structure's gap is 2.0 eV in r²SCAN.", "No moments survive from a start with parallel spins.", "The band gap is indirect, from Γ to M. The least direct gap lies at a point near k = (0, 0, 0.06). Here k is in the reciprocal axes of the conventional cell."]}, "run_times": {"relaxation_and_ground_state": ["r²SCAN single point, 2 runs (4 atoms): 4 s (392 k-points) and 5 s (96 k-points, spin-polarised) on 4 vCPUs.", "r²SCAN relaxation (4 atoms, 96 k-points, 4 steps): 5 s on 4 vCPUs (Intel Xeon 6975P-C).", "r²SCAN single point with band energies, 4 runs (4 atoms, 96 k-points): from 2 s (bands at 6 k-points) to 9 s (bands at 77 k-points) on 4 vCPUs, summing to 20 s.", "Together these used 2.3 vCPU-minutes."]}}